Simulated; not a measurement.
{"material": "TiAl on AlP(001)", "family": "semiconductors under one contact", "design": {"semiconductor": "AlP", "face": "(001)", "contact": "TiAl"}, "name": "TiAl on AlP(001)", "semiconductor": "AlP", "semiconductor_face": "(001)", "contact": "TiAl", "contact_structure": "L1₀", "contact_space_group": "P4/mmm", "spin": "none, so any magnetic order is left out", "terminating_element": null, "segregated_element": null, "method": "Periodic cells of alternating semiconductor and contact, each with two interfaces and its own orientation of the contact, which takes the strain. The learned potential PET-MAD chose each cell's endings and arrangement. Our DFT code then relaxed all but the semiconductor's middle in r²SCAN (PAW, 480 eV). A barrier joins r²SCAN's Fermi level to the bulk's HSE06 band edges through the electrostatic potential in that middle, with spin–orbit coupling in the valence edge. It and the interface energy are means of the cell's two interfaces. The interface energy is against the bulk semiconductor and the strained contact, whose strain energy is the learned potential's, at the chemical potentials given, which are in the middle of any range that is left free, and against the pure element for any added atoms. That with no reservoir has each cell at the potentials that favour it least, of those that the two crystals allow. A relaxation has settled once its forces are under 0.12 eV/Å and the next step promises under 0.03 eV, or once they are under 0.35 eV/Å and two steps have gained under 0.03 eV.", "check_against_measurements": {"summary": "The calculated electron barriers were compared with 84 published values, for cleanly laid metals and a few silicides on 16 semiconductors, and their difference between two semiconductors under one contact was 0.42 eV off (root mean square), or 0.38 eV without two partly finished cases. Diamond, SiC, GaN and ZnO were then set aside, as their barriers had been 0.6 to 1.2 eV off in separate checks of changing the contact, and on the other eleven it was 0.30 eV off, against 0.58 eV for predicting none, with barriers that were 0.16 eV too low on average, and nearly 0.4 eV on ZnS, ZnTe and CdTe. The difference between two contacts on one III–V crystal was worse than predicting none, and so was that between two nitrides or other such compounds on Si or Ge. On Ge, counting a later comparison, six of the seven contacts that were calculated under 0.35 eV measure 0.49 to 0.60. The ordered alloys, InAs, GaSb, AlSb, AlP, BP, BAs, BeTe, CdSe, the polar faces of CdS, compound contacts on any of these but Si and Ge, hole barriers, interface energies and the effect of changing the face are unchecked.", "properties": {"electron barrier": {"bar": "missed, with an error in a change of 0.42 eV, against a bar of 0.40 and 1.50 for predicting no change, once two partly finished cases are counted", "least_change_taken_as_resolved": "0.45 eV"}}, "failed": {"a barrier's change between two contacts on one III–V crystal": "an error in a change of 0.22 eV, against a bar of 0.40 and 0.17 for predicting no change", "a barrier's change between two nitrides or other such compounds on Si or Ge": "an error in a change of 0.36 eV, against a bar of 0.40 and 0.26 for predicting no change"}}, "notes": ["every interface is clean and at 0 K; the search lets the outer 3 to 4 Å of each crystal mix, which for a reactive metal can take up most or all of the contact, as that may be only 11 Å thick", "the search is short and can miss the lowest arrangement, and the barriers have no image lowering or band bending", "the k-mesh is shifted to leave out the zone's centre, so states at a band's very edge aren't sampled; a negative barrier means that the Fermi level lies in the band, and its size is rough", "VASP supplied the band edges' small steps from the k-mesh to the true extrema, and the spin–orbit shift"], "electron_barrier_eV": 0.61, "hole_barrier_eV": 1.65, "hse06_band_gap_eV": 2.26, "interface_energy_J_per_m2": 0.59, "interface_energy_with_no_reservoir_J_per_m2": 1.39, "values_are": "means over the cells", "cells_without_a_result": 0, "barrier_standard_error_eV": 0.17, "barrier_standard_error_is": "from the difference between a cell's two interfaces", "chemical_potentials_against_the_elements_eV": {"Al": -0.45, "P": -1.04, "Ti": -0.45}, "cells": [{"contact_face": "(001)", "contact_strains_percent": [-2.7, -2.7], "area_angstrom2": 59.9, "formula": "Al56P36Ti32", "electron_barrier_eV": 0.68, "hole_barrier_eV": 1.58, "interface_energy_J_per_m2": 0.53, "k_mesh": [4, 4, 1], "largest_force_eV_per_angstrom": 0.046, "relaxation_settled": true, "thickest_mixed_layer_angstrom": 0.0, "contact_atoms": 56, "contact_atoms_over_3.6_angstrom_from_the_semiconductors": 40, "structure_from_the_learned_potential": {"lattice_angstrom": [[7.738, 0.0, 0.0], [0.0, 7.738, 0.0], [0.004, -3.871, 37.841]], "species": ["Al", "Al", "Al", "Al", "Al", "Al", "Al", "Al", "Ti", "Ti", "Ti", "Ti", "Ti", "Ti", "Ti", "Ti", "P", "P", "P", "P", "Al", "Al", "Al", "Al", "P", "P", "P", "P", "Al", "Al", "Al", "Al", "P", "P", "P", "P", "Al", "Al", "Al", "Al", "P", "P", "P", "P", "Al", "Al", "Al", "Al", "P", "P", "P", "P", "Al", "Al", "Al", "Al", "P", "P", "P", "P", "Al", "Al", "Al", "Al", "P", "P", "P", "P", "Al", "Al", "Al", "Al", "P", "P", "P", "P", "Al", "Al", "Al", "Al", "P", "P", "P", "P", "Ti", "Ti", "Ti", "Ti", "Ti", "Ti", "Ti", "Ti", "Al", "Al", "Al", "Al", "Al", "Al", "Al", "Al", "Ti", "Ti", "Ti", "Ti", "Ti", "Ti", "Ti", "Ti", "Al", "Al", "Al", "Al", "Al", "Al", "Al", "Al", "Ti", "Ti", "Ti", "Ti", "Ti", "Ti", "Ti", "Ti"], "cartesian_positions_angstrom": [[3.87, 5.802, -14.044], [3.87, 1.932, -14.044], [0.001, 1.932, -14.043], [0.001, 5.802, -14.043], [1.936, 7.736, -14.024], [5.806, 7.736, -14.024], [1.936, 3.867, -14.024], [5.806, 3.867, -14.024], [3.871, 7.735, -11.982], [0.002, 7.735, -11.982], [3.871, 3.866, -11.982], [0.002, 3.866, -11.982], [1.936, 1.931, -11.955], [5.805, 1.931, -11.955], [1.936, 5.8, -11.955], [5.805, 5.8, -11.955], [0.001, 5.8, -10.3], [0.001, 1.931, -10.3], [3.87, 1.931, -10.3], [3.87, 5.8, -10.3], [1.936, 5.806, -8.874], [1.936, 1.937, -8.874], [5.806, 1.937, -8.874], [5.806, 5.806, -8.874], [1.934, 7.74, -7.532], [1.934, 3.871, -7.532], [5.803, 3.871, -7.532], [5.803, 0.002, -7.532], [3.868, 3.87, -6.152], [3.868, 0.0, -6.152], [-0.001, 3.87, -6.152], [-0.001, 0.0, -6.152], [3.869, 5.804, -4.788], [3.869, 1.935, -4.788], [0.0, 5.804, -4.788], [0.0, 1.935, -4.788], [5.804, 1.935, -3.42], [5.804, 5.804, -3.42], [1.935, 1.935, -3.42], [1.935, 5.804, -3.42], [5.804, 3.869, -2.052], [5.804, 0.0, -2.052], [1.935, 3.869, -2.052], [1.935, 0.0, -2.052], [0.0, 0.0, -0.684], [0.0, 3.869, -0.684], [3.869, 0.0, -0.684], [3.869, 3.869, -0.684], [0.0, 1.935, 0.684], [0.0, 5.804, 0.684], [3.869, 1.935, 0.684], [3.869, 5.804, 0.684], [1.935, 5.804, 2.052], [1.935, 1.935, 2.052], [5.804, 5.804, 2.052], [5.804, 1.935, 2.052], [1.935, 0.0, 3.42], [1.935, 3.869, 3.42], [5.804, 0.0, 3.42], [5.804, 3.869, 3.42], [3.869, 3.869, 4.788], [3.869, 0.0, 4.788], [7.738, 3.869, 4.788], [7.738, 0.0, 4.788], [3.869, 5.804, 6.164], [3.869, 1.934, 6.164], [7.738, 5.804, 6.164], [7.738, 1.934, 6.164], [5.804, 5.804, 7.528], [5.804, 1.934, 7.528], [1.935, 1.934, 7.528], [1.935, 5.804, 7.528], [5.803, 3.869, 8.907], [1.934, -0.0, 8.907], [5.803, -0.0, 8.907], [1.934, 3.869, 8.907], [3.87, 0.001, 10.25], [3.87, 3.87, 10.249], [0.0, 0.001, 10.25], [0.0, 3.87, 10.25], [3.874, 1.934, 11.676], [0.005, 5.803, 11.676], [3.874, 5.803, 11.676], [0.005, 1.934, 11.676], [0.004, 7.736, 13.332], [3.874, 7.736, 13.332], [3.874, 3.867, 13.332], [0.004, 3.867, 13.332], [1.938, 5.802, 13.358], [5.807, 5.802, 13.358], [1.938, 1.933, 13.358], [5.807, 1.933, 13.358], [1.939, 3.867, 15.402], [1.939, 7.736, 15.402], [5.808, 7.736, 15.402], [5.808, 3.867, 15.402], [0.004, 5.802, 15.419], [3.873, 5.802, 15.419], [0.004, 1.933, 15.419], [3.873, 1.933, 15.419], [3.875, 3.866, 17.51], [1.94, 1.931, 17.504], [3.875, 7.735, 17.51], [1.94, 5.8, 17.504], [0.006, 3.866, 17.51], [5.81, 1.931, 17.504], [0.006, 7.735, 17.51], [5.81, 5.8, 17.504], [5.809, 3.866, 19.608], [3.874, 1.931, 19.608], [5.809, 7.735, 19.608], [3.874, 5.8, 19.608], [1.94, 3.866, 19.608], [0.005, 1.931, 19.608], [1.94, 7.735, 19.608], [0.005, 5.8, 19.608], [3.875, 3.864, 21.713], [1.941, 1.93, 21.706], [3.875, 7.734, 21.713], [1.941, 5.799, 21.706], [0.006, 3.864, 21.713], [5.81, 1.93, 21.706], [0.006, 7.734, 21.713], [5.81, 5.799, 21.706]]}, "structure_relaxed_in_r2scan": {"lattice_angstrom": [[7.738, 0.0, 0.0], [0.0, 7.738, 0.0], [0.002, -3.871, 37.784]], "species": ["Al", "Al", "Al", "Al", "Al", "Al", "Al", "Al", "Ti", "Ti", "Ti", "Ti", "Ti", "Ti", "Ti", "Ti", "P", "P", "P", "P", "Al", "Al", "Al", "Al", "P", "P", "P", "P", "Al", "Al", "Al", "Al", "P", "P", "P", "P", "Al", "Al", "Al", "Al", "P", "P", "P", "P", "Al", "Al", "Al", "Al", "P", "P", "P", "P", "Al", "Al", "Al", "Al", "P", "P", "P", "P", "Al", "Al", "Al", "Al", "P", "P", "P", "P", "Al", "Al", "Al", "Al", "P", "P", "P", "P", "Al", "Al", "Al", "Al", "P", "P", "P", "P", "Ti", "Ti", "Ti", "Ti", "Ti", "Ti", "Ti", "Ti", "Al", "Al", "Al", "Al", "Al", "Al", "Al", "Al", "Ti", "Ti", "Ti", "Ti", "Ti", "Ti", "Ti", "Ti", "Al", "Al", "Al", "Al", "Al", "Al", "Al", "Al", "Ti", "Ti", "Ti", "Ti", "Ti", "Ti", "Ti", "Ti"], "cartesian_positions_angstrom": [[3.871, 5.802, -14.044], [3.871, 1.932, -14.044], [0.002, 1.932, -14.044], [0.002, 5.802, -14.044], [1.937, 7.736, -14.027], [5.806, 7.736, -14.027], [1.937, 3.867, -14.027], [5.806, 3.867, -14.027], [3.871, 7.736, -12.009], [0.002, 7.736, -12.009], [3.871, 3.867, -12.009], [0.002, 3.867, -12.009], [1.937, 1.932, -11.961], [5.806, 1.932, -11.961], [1.937, 5.802, -11.961], [5.806, 5.802, -11.961], [0.002, 5.801, -10.304], [0.002, 1.932, -10.304], [3.871, 1.932, -10.304], [3.871, 5.801, -10.304], [1.937, 5.804, -8.897], [1.937, 1.935, -8.897], [5.806, 1.935, -8.897], [5.806, 5.804, -8.897], [1.935, 7.739, -7.534], [1.935, 3.87, -7.534], [5.805, 3.87, -7.534], [5.805, 0.0, -7.534], [3.87, 3.869, -6.162], [3.87, -0.0, -6.162], [0.001, 3.869, -6.162], [0.001, -0.0, -6.162], [3.869, 5.804, -4.788], [3.869, 1.935, -4.788], [0.0, 5.804, -4.788], [0.0, 1.935, -4.788], [5.804, 1.935, -3.42], [5.804, 5.804, -3.42], [1.935, 1.935, -3.42], [1.935, 5.804, -3.42], [5.804, 3.869, -2.052], [5.804, 0.0, -2.052], [1.935, 3.869, -2.052], [1.935, 0.0, -2.052], [0.0, 0.0, -0.684], [0.0, 3.869, -0.684], [3.869, 0.0, -0.684], [3.869, 3.869, -0.684], [0.0, 1.935, 0.684], [0.0, 5.804, 0.684], [3.869, 1.935, 0.684], [3.869, 5.804, 0.684], [1.935, 5.804, 2.052], [1.935, 1.935, 2.052], [5.804, 5.804, 2.052], [5.804, 1.935, 2.052], [1.935, 0.0, 3.42], [1.935, 3.869, 3.42], [5.804, 0.0, 3.42], [5.804, 3.869, 3.42], [3.869, 3.869, 4.788], [3.869, 0.0, 4.788], [7.738, 3.869, 4.788], [7.738, 0.0, 4.788], [3.869, 5.804, 6.163], [3.869, 1.934, 6.163], [7.739, 5.804, 6.163], [7.739, 1.934, 6.163], [5.804, 5.802, 7.539], [5.804, 1.933, 7.539], [1.935, 1.933, 7.539], [1.935, 5.802, 7.539], [5.804, 3.868, 8.912], [1.935, -0.002, 8.912], [5.804, -0.002, 8.912], [1.935, 3.868, 8.912], [3.87, -0.003, 10.277], [3.87, 3.867, 10.277], [0.0, -0.003, 10.277], [0.0, 3.867, 10.277], [3.873, 1.932, 11.686], [0.003, 5.801, 11.686], [3.873, 5.801, 11.686], [0.003, 1.932, 11.686], [0.003, 7.735, 13.346], [3.872, 7.735, 13.346], [3.872, 3.866, 13.346], [0.003, 3.866, 13.346], [1.938, 5.8, 13.393], [5.807, 5.8, 13.393], [1.938, 1.931, 13.393], [5.807, 1.931, 13.393], [1.938, 3.865, 15.415], [1.938, 7.735, 15.415], [5.807, 7.735, 15.415], [5.807, 3.865, 15.415], [0.003, 5.8, 15.431], [3.872, 5.8, 15.431], [0.003, 1.931, 15.431], [3.872, 1.931, 15.431], [3.873, 3.865, 17.508], [1.938, 1.93, 17.492], [3.873, 7.734, 17.508], [1.938, 5.8, 17.492], [0.004, 3.865, 17.508], [5.807, 1.93, 17.492], [0.004, 7.734, 17.508], [5.807, 5.8, 17.492], [5.808, 3.865, 19.589], [3.873, 1.93, 19.589], [5.808, 7.734, 19.589], [3.873, 5.8, 19.589], [1.938, 3.865, 19.589], [0.004, 1.93, 19.589], [1.938, 7.734, 19.589], [0.004, 5.8, 19.589], [3.873, 3.865, 21.684], [1.938, 1.93, 21.668], [3.873, 7.734, 21.684], [1.938, 5.799, 21.668], [0.004, 3.865, 21.684], [5.808, 1.93, 21.668], [0.004, 7.734, 21.684], [5.808, 5.799, 21.668]]}}, {"contact_face": "(001)", "contact_strains_percent": [2.6, 2.6], "area_angstrom2": 74.9, "formula": "Al72P50Ti40", "electron_barrier_eV": 0.54, "hole_barrier_eV": 1.72, "interface_energy_J_per_m2": 0.64, "rough_electron_barriers_at_the_semiconductors_upper_and_lower_faces_from_the_field_in_its_middle_eV": [0.2, 0.87], "k_mesh": [4, 4, 1], "largest_force_eV_per_angstrom": 0.084, "relaxation_settled": true, "thickest_mixed_layer_angstrom": 1.0, "contact_atoms": 67, "contact_atoms_over_3.6_angstrom_from_the_semiconductors": 41, "structure_from_the_learned_potential": {"lattice_angstrom": [[3.869, 7.738, 0.0], [-7.738, 3.869, 0.0], [2.451, -2.672, 40.058]], "species": ["Al", "Al", "Al", "Al", "Al", "Al", "Al", "Al", "Al", "Ti", "Ti", "Ti", "Ti", "Ti", "Ti", "Ti", "Ti", "Ti", "P", "P", "P", "P", "P", "Al", "Ti", "Al", "Ti", "Al", "Al", "Al", "P", "P", "P", "P", "P", "Al", "Al", "Al", "Al", "Al", "P", "P", "P", "P", "P", "Al", "Al", "Al", "Al", "Al", "P", "P", "P", "P", "P", "Al", "Al", "Al", "Al", "Al", "P", "P", "P", "P", "P", "Al", "Al", "Al", "Al", "Al", "P", "P", "P", "P", "P", "Al", "Al", "Al", "Al", "Al", "P", "P", "P", "P", "P", "Al", "Al", "Al", "Al", "Al", "P", "P", "P", "P", "P", "Al", "Al", "Al", "Al", "Al", "P", "P", "P", "P", "P", "Al", "Al", "Al", "Al", "Ti", "Ti", "Al", "P", "P", "P", "P", "P", "Ti", "Ti", "Ti", "Ti", "Ti", "Ti", "Ti", "Ti", "Ti", "Al", "Al", "Al", "Al", "Al", "Al", "Al", "Al", "Al", "Ti", "Ti", "Ti", "Ti", "Ti", "Ti", "Ti", "Ti", "Ti", "Al", "Al", "Al", "Al", "Al", "Al", "Al", "Al", "Al", "Ti", "Ti", "Ti", "Ti", "Ti", "Ti", "Ti", "Ti", "Ti"], "cartesian_positions_angstrom": [[-3.005, 3.407, -16.794], [-0.323, 2.079, -16.778], [2.192, 7.232, -16.77], [0.994, 4.7, -16.76], [-5.49, 4.682, -16.749], [-1.648, 6.054, -16.731], [-0.367, 8.562, -16.729], [-4.186, 7.282, -16.72], [-2.917, 9.813, -16.702], [-1.026, 4.032, -15.01], [-7.493, 4.004, -14.86], [-2.33, 1.48, -14.851], [-6.103, 6.587, -14.734], [-3.566, 5.308, -14.694], [-4.936, 9.222, -14.65], [-2.122, 7.996, -14.628], [-4.844, 2.804, -14.619], [0.316, 6.609, -14.616], [-3.974, 7.308, -13.236], [0.612, 4.429, -13.242], [-2.589, 3.389, -13.218], [2.282, 7.538, -13.131], [-5.907, 4.64, -13.05], [-3.022, 9.948, -12.686], [-0.426, 2.032, -12.654], [-0.316, 8.453, -12.557], [-1.496, 5.607, -12.422], [-4.184, 3.912, -11.533], [-4.517, 7.736, -11.01], [0.639, 4.031, -10.866], [-0.052, 9.605, -10.39], [-3.719, 9.85, -10.365], [-0.161, 6.149, -10.318], [-0.016, 1.856, -10.25], [-3.78, 5.718, -10.098], [1.933, 5.894, -9.12], [-1.975, 1.927, -8.954], [-1.904, 9.633, -8.906], [-5.833, 5.762, -8.848], [-1.863, 5.797, -8.743], [1.944, 3.939, -7.617], [1.919, 7.731, -7.576], [-5.796, 3.826, -7.501], [-1.922, 3.81, -7.498], [-1.952, 7.76, -7.463], [0.013, 7.74, -6.151], [-3.866, 3.867, -6.138], [-3.906, 7.752, -6.153], [-0.019, -0.008, -6.168], [0.034, 3.866, -6.166], [0.0, 9.673, -4.788], [-3.869, 5.804, -4.788], [-3.869, 9.673, -4.788], [0.0, 1.935, -4.788], [0.0, 5.804, -4.788], [1.935, 5.804, -3.42], [-1.935, 1.935, -3.42], [-1.935, 5.804, -3.42], [-1.935, 9.673, -3.42], [-5.804, 5.804, -3.42], [1.935, 7.738, -2.052], [-1.935, 3.869, -2.052], [-1.935, 7.738, -2.052], [-5.804, 3.869, -2.052], [1.935, 3.869, -2.052], [-3.869, 7.738, -0.684], [0.0, 0.0, -0.684], [0.0, 3.869, -0.684], [0.0, 7.738, -0.684], [-3.869, 3.869, -0.684], [-3.869, 9.673, 0.684], [0.0, 1.935, 0.684], [0.0, 5.804, 0.684], [-3.869, 1.935, 0.684], [-3.869, 5.804, 0.684], [-1.935, 5.804, 2.052], [-1.935, 9.673, 2.052], [-5.804, 5.804, 2.052], [1.935, 5.804, 2.052], [-1.935, 1.935, 2.052], [-1.935, 7.738, 3.42], [-5.804, 3.869, 3.42], [1.935, 3.869, 3.42], [1.935, 7.738, 3.42], [-1.935, 3.869, 3.42], [0.0, 3.869, 4.788], [0.0, 7.738, 4.788], [-3.869, 3.869, 4.788], [-3.869, 7.738, 4.788], [0.0, 0.0, 4.788], [-0.012, 5.788, 6.136], [-3.805, 1.938, 6.203], [-3.87, 5.809, 6.184], [-3.903, 9.67, 6.138], [-0.019, 1.948, 6.209], [-1.949, 9.66, 7.422], [1.896, 5.756, 7.488], [-1.906, 5.795, 7.517], [-5.81, 5.848, 7.537], [-1.893, 1.98, 7.665], [-1.927, 7.76, 8.794], [-5.789, 3.836, 8.811], [1.962, 7.634, 8.925], [1.856, 3.899, 8.99], [-1.897, 3.984, 9.057], [-0.006, 8.163, 10.113], [-3.759, 11.285, 10.178], [-3.851, 7.518, 10.164], [-3.947, 3.897, 10.235], [1.751, 5.69, 10.99], [1.021, 2.965, 11.237], [-1.319, 4.459, 11.363], [-3.402, 9.306, 11.557], [-3.354, 2.122, 11.706], [-4.385, 5.776, 11.73], [-0.466, 6.72, 11.845], [-0.238, 0.982, 11.999], [-1.331, 9.055, 13.216], [-4.865, 7.896, 13.244], [1.364, 7.864, 13.28], [-2.392, 6.371, 13.356], [-3.708, 3.928, 13.357], [0.316, 5.026, 13.42], [-1.196, 2.652, 13.416], [-3.807, 10.624, 13.508], [-6.162, 5.334, 13.556], [-3.048, 8.464, 15.331], [-0.5, 7.172, 15.342], [-5.619, 3.279, 15.337], [-3.137, 1.981, 15.355], [2.09, 5.909, 15.372], [-1.751, 4.57, 15.384], [-4.27, 5.913, 15.408], [0.856, 3.307, 15.433], [-0.548, 0.797, 15.432], [0.184, 5.24, 17.359], [-4.958, 7.836, 17.384], [-2.394, 6.525, 17.36], [-1.14, 2.666, 17.381], [-6.263, 5.247, 17.336], [-3.71, 3.935, 17.361], [1.422, 7.827, 17.382], [-3.709, 10.416, 17.329], [-1.147, 9.112, 17.368], [-0.486, 7.176, 19.344], [2.109, 5.896, 19.34], [-3.054, 8.479, 19.346], [-1.765, 4.596, 19.338], [0.82, 3.3, 19.34], [-4.349, 5.878, 19.341], [-3.073, 2.022, 19.346], [-0.467, 0.732, 19.342], [-5.652, 3.317, 19.346], [0.172, 5.25, 21.325], [-4.994, 7.821, 21.302], [-2.405, 6.521, 21.317], [-1.12, 2.674, 21.312], [-6.276, 5.253, 21.366], [-3.693, 3.95, 21.315], [1.443, 7.823, 21.304], [-3.716, 10.402, 21.336], [-1.122, 9.096, 21.339]]}, "structure_relaxed_in_r2scan": {"lattice_angstrom": [[3.869, 7.738, 0.0], [-7.738, 3.869, 0.0], [2.44, -2.673, 39.997]], "species": ["Al", "Al", "Al", "Al", "Al", "Al", "Al", "Al", "Al", "Ti", "Ti", "Ti", "Ti", "Ti", "Ti", "Ti", "Ti", "Ti", "P", "P", "P", "P", "P", "Al", "Ti", "Al", "Ti", "Al", "Al", "Al", "P", "P", "P", "P", "P", "Al", "Al", "Al", "Al", "Al", "P", "P", "P", "P", "P", "Al", "Al", "Al", "Al", "Al", "P", "P", "P", "P", "P", "Al", "Al", "Al", "Al", "Al", "P", "P", "P", "P", "P", "Al", "Al", "Al", "Al", "Al", "P", "P", "P", "P", "P", "Al", "Al", "Al", "Al", "Al", "P", "P", "P", "P", "P", "Al", "Al", "Al", "Al", "Al", "P", "P", "P", "P", "P", "Al", "Al", "Al", "Al", "Al", "P", "P", "P", "P", "P", "Al", "Al", "Al", "Al", "Ti", "Ti", "Al", "P", "P", "P", "P", "P", "Ti", "Ti", "Ti", "Ti", "Ti", "Ti", "Ti", "Ti", "Ti", "Al", "Al", "Al", "Al", "Al", "Al", "Al", "Al", "Al", "Ti", "Ti", "Ti", "Ti", "Ti", "Ti", "Ti", "Ti", "Ti", "Al", "Al", "Al", "Al", "Al", "Al", "Al", "Al", "Al", "Ti", "Ti", "Ti", "Ti", "Ti", "Ti", "Ti", "Ti", "Ti"], "cartesian_positions_angstrom": [[-3.005, 3.41, -16.794], [-0.309, 2.075, -16.756], [2.202, 7.229, -16.764], [1.008, 4.704, -16.761], [-5.48, 4.676, -16.741], [-1.637, 6.061, -16.72], [-0.354, 8.572, -16.74], [-4.184, 7.275, -16.716], [-2.908, 9.827, -16.69], [-1.01, 4.042, -15.006], [-7.501, 4.006, -14.847], [-2.333, 1.508, -14.864], [-6.088, 6.579, -14.74], [-3.556, 5.295, -14.698], [-4.939, 9.189, -14.662], [-2.079, 8.017, -14.633], [-4.84, 2.82, -14.584], [0.355, 6.63, -14.619], [-3.871, 7.266, -13.207], [0.644, 4.426, -13.234], [-2.566, 3.396, -13.218], [2.245, 7.557, -13.133], [-5.942, 4.65, -13.01], [-3.031, 9.973, -12.698], [-0.45, 1.978, -12.652], [-0.253, 8.355, -12.494], [-1.467, 5.569, -12.47], [-4.172, 3.94, -11.549], [-4.517, 7.718, -11.004], [0.636, 4.032, -10.874], [-0.056, 9.631, -10.402], [-3.732, 9.837, -10.383], [-0.187, 6.154, -10.318], [-0.021, 1.857, -10.244], [-3.826, 5.705, -10.061], [1.925, 5.908, -9.134], [-1.995, 1.942, -8.968], [-1.909, 9.626, -8.932], [-5.852, 5.751, -8.829], [-1.889, 5.803, -8.753], [1.933, 3.946, -7.615], [1.922, 7.739, -7.584], [-5.811, 3.808, -7.497], [-1.932, 3.821, -7.501], [-1.953, 7.763, -7.468], [0.015, 7.74, -6.165], [-3.873, 3.866, -6.149], [-3.912, 7.752, -6.164], [-0.026, -0.01, -6.174], [0.028, 3.869, -6.177], [0.0, 9.673, -4.788], [-3.869, 5.804, -4.788], [-3.869, 9.673, -4.788], [0.0, 1.935, -4.788], [0.0, 5.804, -4.788], [1.935, 5.804, -3.42], [-1.935, 1.935, -3.42], [-1.935, 5.804, -3.42], [-1.935, 9.673, -3.42], [-5.804, 5.804, -3.42], [1.935, 7.738, -2.052], [-1.935, 3.869, -2.052], [-1.935, 7.738, -2.052], [-5.804, 3.869, -2.052], [1.935, 3.869, -2.052], [-3.869, 7.738, -0.684], [0.0, 0.0, -0.684], [0.0, 3.869, -0.684], [0.0, 7.738, -0.684], [-3.869, 3.869, -0.684], [-3.869, 9.673, 0.684], [0.0, 1.935, 0.684], [0.0, 5.804, 0.684], [-3.869, 1.935, 0.684], [-3.869, 5.804, 0.684], [-1.935, 5.804, 2.052], [-1.935, 9.673, 2.052], [-5.804, 5.804, 2.052], [1.935, 5.804, 2.052], [-1.935, 1.935, 2.052], [-1.935, 7.738, 3.42], [-5.804, 3.869, 3.42], [1.935, 3.869, 3.42], [1.935, 7.738, 3.42], [-1.935, 3.869, 3.42], [0.0, 3.869, 4.788], [0.0, 7.738, 4.788], [-3.869, 3.869, 4.788], [-3.869, 7.738, 4.788], [0.0, 0.0, 4.788], [-0.011, 5.788, 6.135], [-3.809, 1.936, 6.196], [-3.864, 5.807, 6.176], [-3.904, 9.672, 6.139], [-0.013, 1.948, 6.199], [-1.95, 9.658, 7.441], [1.895, 5.754, 7.502], [-1.907, 5.792, 7.535], [-5.804, 5.846, 7.544], [-1.891, 1.985, 7.665], [-1.934, 7.755, 8.811], [-5.801, 3.839, 8.823], [1.945, 7.648, 8.898], [1.866, 3.888, 8.98], [-1.922, 3.978, 9.061], [-0.01, 8.142, 10.132], [-3.792, 11.305, 10.187], [-3.855, 7.517, 10.213], [-3.965, 3.908, 10.272], [1.761, 5.651, 11.02], [1.053, 2.977, 11.234], [-1.269, 4.488, 11.363], [-3.361, 9.349, 11.527], [-3.354, 2.107, 11.7], [-4.387, 5.767, 11.751], [-0.449, 6.729, 11.879], [-0.239, 1.014, 12.003], [-1.361, 9.012, 13.191], [-4.82, 7.926, 13.165], [1.361, 7.897, 13.324], [-2.391, 6.343, 13.369], [-3.71, 3.896, 13.356], [0.37, 5.037, 13.441], [-1.178, 2.69, 13.433], [-3.853, 10.646, 13.496], [-6.164, 5.357, 13.552], [-3.054, 8.446, 15.325], [-0.504, 7.18, 15.353], [-5.63, 3.265, 15.314], [-3.127, 1.988, 15.362], [2.102, 5.908, 15.389], [-1.757, 4.576, 15.385], [-4.279, 5.911, 15.411], [0.856, 3.312, 15.442], [-0.54, 0.801, 15.443], [0.182, 5.246, 17.354], [-4.966, 7.829, 17.398], [-2.402, 6.526, 17.333], [-1.137, 2.672, 17.379], [-6.265, 5.246, 17.334], [-3.716, 3.926, 17.351], [1.417, 7.84, 17.37], [-3.707, 10.405, 17.317], [-1.15, 9.11, 17.362], [-0.491, 7.177, 19.315], [2.103, 5.896, 19.315], [-3.051, 8.47, 19.322], [-1.768, 4.605, 19.319], [0.814, 3.302, 19.321], [-4.349, 5.874, 19.316], [-3.079, 2.022, 19.32], [-0.466, 0.732, 19.319], [-5.65, 3.309, 19.324], [0.17, 5.257, 21.288], [-4.996, 7.825, 21.242], [-2.408, 6.52, 21.286], [-1.128, 2.676, 21.266], [-6.274, 5.251, 21.327], [-3.696, 3.948, 21.272], [1.441, 7.826, 21.246], [-3.722, 10.395, 21.29], [-1.128, 9.095, 21.297]]}}], "notes_on_the_results": {"notes": ["the search could add or remove atoms at the chemical potentials given, as if from a reservoir, and the interface energy includes what that gained; had the two crystals been their only source, with pure elements left over, the same cells would give 1.39 J/m², or less if those elements reacted in turn"]}, "run_times": ["structure search with the learned potential PET-MAD, 6 runs (91 to 162 atoms): 424 to 1,170 s each on 16 vCPUs (AMD EPYC, Intel Xeon).", "r²SCAN relaxation in our DFT code, 2 runs (124 to 162 atoms): 75 to 234 s each on 16 vCPUs (AMD EPYC, Intel Xeon).", "r²SCAN single point in our DFT code (124 atoms): 402 s on 16 vCPUs (AMD EPYC).", "r²SCAN single point in our DFT code (162 atoms): 166 s on 16 vCPUs (AMD EPYC)."]}